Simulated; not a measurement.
{"material": "amorphous Si₅₃Al₃₃Mg₁₄ oxide", "family": "silicate glasses and oxynitrides", "design": {"base": "Si", "second": "Al", "second_percent": 33, "third": "Mg", "third_percent": 14, "fourth": null, "fourth_percent": 0, "nitrogen": 0}, "nominal_atomic_percent": {"Al": 12.24, "Mg": 5.19, "O": 62.89, "Si": 19.67}, "method": "One cell of this glass, which learned potentials quenched from the melt and DFT then relaxed. One cell's values scatter about the glass's. Springs kept the hot anions from pairing. So fast a quench leaves more disorder than a real glass has, and the composition may really crystallise or unmix. VASP then calculated the cells in r²SCAN+rVV10 at one k-point, without spin. A cell counts as relaxed if no force is over 0.15 eV/Å. A learned potential proposes how the ions follow a strain or a field, and directions in which it slides are pinned. That can leave one cell's modulus a fifth too high. The moduli are Voigt's averages, an upper bound. Neighbours are counted within 1.32 times the cation's usual distance to its three nearest anions, and their means are over the cations. The mean bond length averages each kind of bond's median. The formation energy is from the elements' crystals and molecules, whose runs had their own cutoff and k-meshes, with no correction. The electrons' responses are plain r²SCAN's. The spectrum is of independent electrons on a finer mesh, with the empty bands raised by HSE06's shift. Tauc's line is fitted where α is 30,000 to 200,000 per cm, and no gap is given where it ends well below the cells' lowest transitions. The index is at 633 nm, from ε∞ in a finite field, with that spectrum's dispersion.", "check_against_measurements": {"summary": "Against measurements on dense films and bulk glasses of oxides and oxynitrides, this method's mean error, and its root-mean-square error in a change, were: density 1% low and 5% (45 cases); Young's modulus 18% low and 21% (29 cases); index 1% high and 3% (34 cases); dielectric constant κ 3% low and 37% (76 cases); Tauc gap 13% low and 23% (31 cases, and 1 with no value). Over amorphous materials of all sorts, they were 1% high and 2% for 50 bond lengths, and 1% high and 13% for 53 coordination numbers. No formation energy or thermal conductivity was compared.", "properties": {"density": {"bar": "met", "least_change_taken_as_resolved": "12%"}, "Young's modulus": {"bar": "missed, with an error in a change of 21% (23% among films), against a bar of 11% and 64% for predicting no change", "least_change_taken_as_resolved": "26%"}, "refractive index": {"bar": "missed, with an error in a change of 4.1% among films, against a bar of 3.5% and 19% for predicting no change", "least_change_taken_as_resolved": "7%"}, "dielectric constant κ": {"bar": "missed, with an error in a change of 37% (45% among films), against a bar of 15% and 90% for predicting no change", "least_change_taken_as_resolved": "57%"}, "Tauc gap": {"bar": "missed, with an error in a change of 23%, against a bar of 9% and 39% for predicting no change", "least_change_taken_as_resolved": "26%"}, "mean bond length": {"bar": "missed, with an error in a change of 2.7% among films, against a bar of 2% and 22% for predicting no change", "least_change_taken_as_resolved": "4%"}, "mean coordination number": {"bar": "missed, with an error in a change of 13% (15% among films), against a bar of 10% and 69% for predicting no change", "least_change_taken_as_resolved": "17%"}}}, "atoms_in_the_cell": {"Al": 12, "Mg": 5, "O": 63, "Si": 20}, "density_g_per_cm3": 2.638, "youngs_modulus_gpa": 77.556, "mean_coordination": 4.081, "mean_bond_length_angstrom": 1.734, "formation_energy_ev_per_atom": -3.008, "static_dielectric_constant": 6.576, "refractive_index": 1.565, "tauc_gap_ev": 6.22, "bulk_modulus_gpa": 53.35, "shear_modulus_gpa": 30.832, "electronic_dielectric_constant": 2.417, "hse06_gap_between_levels_at_gamma_ev": 5.751, "failures": [], "structure_from_the_learned_potential": {"cubic_cell_side_angstrom": 10.827, "positions_angstrom": {"Al": [[1.497, 6.894, 6.515], [4.881, 10.59, 8.814], [0.573, 5.737, 10.027], [1.118, 3.928, 7.984], [5.881, 6.515, 10.171], [8.607, 8.939, 4.294], [5.777, 4.705, 8.251], [7.683, 4.079, 4.125], [9.892, 0.446, 6.351], [6.926, 0.336, 0.074], [1.709, 1.805, 6.194], [3.09, 6.197, 8.779]], "Mg": [[8.939, 5.051, 8.789], [8.024, 0.925, 4.198], [1.631, 9.916, 7.95], [4.418, 4.877, 2.18], [5.294, 2.539, 10.605]], "O": [[7.43, 7.891, 9.956], [1.819, 7.315, 2.402], [0.836, 0.364, 6.642], [4.854, 7.963, 10.306], [2.278, 9.685, 3.25], [10.723, 4.315, 9.168], [9.7, 2.473, 1.053], [8.993, 10.158, 5.452], [3.07, 9.428, 0.76], [1.669, 7.771, 4.999], [0.46, 3.196, 6.419], [10.183, 6.836, 9.248], [8.541, 0.22, 10.289], [4.266, 0.821, 7.583], [7.039, 2.081, 0.672], [4.267, 3.135, 6.215], [1.878, 5.494, 7.7], [2.781, 1.34, 4.911], [8.792, 3.846, 7.34], [4.644, 8.601, 2.774], [5.313, 0.654, 10.252], [6.786, 3.412, 5.4], [0.016, 5.995, 6.111], [9.285, 0.815, 7.9], [8.109, 4.5, 1.095], [8.726, 8.456, 7.813], [0.148, 5.65, 3.461], [6.497, 9.971, 8.517], [1.497, 2.558, 0.825], [5.438, 1.515, 4.512], [2.304, 4.853, 1.951], [4.721, 3.985, 3.758], [9.499, 8.995, 0.818], [0.734, 8.206, 7.47], [7.12, 5.461, 3.307], [6.172, 7.643, 7.575], [3.326, 9.664, 9.021], [5.438, 5.395, 6.71], [5.094, 3.099, 8.67], [10.714, 8.915, 3.194], [4.466, 10.008, 4.962], [0.192, 0.278, 1.563], [3.502, 7.21, 7.257], [4.619, 5.605, 9.277], [6.867, 9.082, 4.215], [7.985, 2.684, 3.046], [10.617, 9.676, 9.127], [9.072, 7.252, 4.538], [9.27, 4.477, 4.863], [2.296, 7.368, 9.883], [8.767, 10.379, 2.935], [0.149, 1.214, 9.917], [7.058, 5.343, 9.27], [4.086, 0.388, 2.634], [5.815, 5.801, 1.02], [6.885, 9.673, 0.971], [9.369, 1.907, 5.41], [0.152, 5.857, 0.857], [2.41, 2.597, 7.783], [2.162, 4.74, 10.119], [4.006, 3.494, 0.759], [5.014, 7.446, 5.118], [7.93, 7.191, 1.534]], "Si": [[1.042, 5.922, 2.16], [5.013, 6.933, 6.635], [8.21, 2.91, 1.444], [5.273, 3.118, 4.939], [5.315, 8.785, 4.266], [3.563, 9.713, 2.261], [9.62, 3.355, 6.122], [2.456, 3.842, 0.626], [9.767, 0.295, 9.301], [4.088, 0.62, 4.281], [7.276, 5.747, 1.761], [7.936, 8.529, 0.632], [10.034, 9.914, 2.06], [10.042, 6.01, 4.743], [4.073, 2.394, 7.609], [3.379, 8.555, 10.259], [7.206, 8.556, 8.398], [1.408, 8.384, 3.567], [10.231, 8.221, 8.421], [0.185, 1.636, 0.651]]}}, "structure_relaxed_by_dft": {"cubic_cell_side_angstrom": 10.824, "positions_angstrom": {"Al": [[1.518, 6.893, 6.519], [4.886, 10.589, 8.796], [0.558, 5.728, 10.043], [1.102, 3.928, 7.969], [5.877, 6.521, 10.172], [8.608, 8.935, 4.293], [5.776, 4.713, 8.257], [7.677, 4.08, 4.134], [9.887, 0.447, 6.348], [6.919, 0.34, 0.105], [1.709, 1.804, 6.189], [3.073, 6.178, 8.8]], "Mg": [[8.936, 5.049, 8.794], [8.033, 0.918, 4.206], [1.635, 9.911, 7.944], [4.42, 4.876, 2.175], [5.301, 2.534, 10.593]], "O": [[7.425, 7.91, 9.947], [1.816, 7.314, 2.398], [0.831, 0.368, 6.646], [4.856, 7.971, 10.293], [2.283, 9.685, 3.248], [10.725, 4.309, 9.174], [9.701, 2.474, 1.063], [8.991, 10.158, 5.447], [3.07, 9.439, 0.753], [1.673, 7.764, 4.997], [0.462, 3.194, 6.407], [10.187, 6.833, 9.255], [8.514, 0.204, 10.276], [4.249, 0.825, 7.576], [7.038, 2.079, 0.683], [4.248, 3.135, 6.203], [1.877, 5.483, 7.701], [2.772, 1.335, 4.902], [8.795, 3.847, 7.343], [4.644, 8.596, 2.766], [5.324, 0.644, 10.24], [6.786, 3.411, 5.415], [0.025, 5.994, 6.122], [9.272, 0.824, 7.891], [8.103, 4.498, 1.1], [8.725, 8.433, 7.797], [0.163, 5.627, 3.48], [6.49, 9.968, 8.456], [1.5, 2.568, 0.815], [5.437, 1.513, 4.524], [2.309, 4.847, 1.963], [4.737, 3.981, 3.749], [9.506, 8.996, 0.812], [0.74, 8.202, 7.473], [7.125, 5.466, 3.312], [6.166, 7.62, 7.574], [3.327, 9.669, 9.01], [5.415, 5.382, 6.712], [5.097, 3.101, 8.661], [10.714, 8.917, 3.195], [4.47, 10.001, 4.96], [0.204, 0.282, 1.563], [3.485, 7.202, 7.256], [4.617, 5.608, 9.276], [6.871, 9.067, 4.206], [7.981, 2.685, 3.057], [10.598, 9.676, 9.119], [9.078, 7.251, 4.534], [9.266, 4.478, 4.87], [2.291, 7.376, 9.884], [8.768, 10.38, 2.932], [0.13, 1.217, 9.914], [7.059, 5.349, 9.275], [4.096, 0.39, 2.633], [5.813, 5.809, 1.024], [6.884, 9.671, 0.993], [9.368, 1.907, 5.404], [0.144, 5.838, 0.876], [2.401, 2.608, 7.781], [2.171, 4.776, 10.132], [4.017, 3.5, 0.749], [5.009, 7.439, 5.116], [7.94, 7.188, 1.517]], "Si": [[1.046, 5.914, 2.173], [4.997, 6.924, 6.634], [8.211, 2.91, 1.455], [5.273, 3.116, 4.942], [5.317, 8.775, 4.261], [3.567, 9.715, 2.255], [9.618, 3.354, 6.118], [2.465, 3.85, 0.627], [9.747, 0.296, 9.295], [4.089, 0.618, 4.282], [7.276, 5.752, 1.763], [7.939, 8.534, 0.626], [10.039, 9.915, 2.058], [10.046, 6.007, 4.753], [4.067, 2.4, 7.603], [3.378, 8.563, 10.25], [7.202, 8.552, 8.38], [1.412, 8.384, 3.566], [10.23, 8.213, 8.416], [0.189, 1.64, 0.651]]}}, "run_times": ["melt and quench on the learned potential PET-MAD-S 1.6 (with VASP's single points, to correct its pressure), 6 runs (97 to 100 atoms): 5,001 to 7,138 s each on 4 vCPUs (AMD EPYC).", "r²SCAN+rVV10 relaxation in VASP, 6 runs (97 to 100 atoms): 195 to 387 s each on 16 vCPUs (AMD EPYC, Intel Xeon).", "r²SCAN response to a field in VASP, 4 runs (97 to 100 atoms): 405 to 1,114 s each on 16 vCPUs (AMD EPYC, Intel Xeon).", "r²SCAN response to a field in VASP (again, by damped steps, as the Born charges had missed their sum rule) (100 atoms): 1,058 s on 16 vCPUs (Intel Xeon).", "r²SCAN+rVV10 force constants in VASP, 4 runs (97 to 100 atoms): 223 to 384 s each on 16 vCPUs (AMD EPYC, Intel Xeon).", "r²SCAN+rVV10 elastic constants in VASP, 6 runs (97 to 100 atoms): 590 to 963 s each on 16 vCPUs (AMD EPYC, Intel Xeon).", "HSE06 levels in VASP, 4 runs (97 to 100 atoms): 101 to 153 s each on 16 vCPUs (AMD EPYC, Intel Xeon).", "r²SCAN optical spectrum in VASP, 4 runs (97 to 100 atoms): 390 to 516 s each on 16 vCPUs (AMD EPYC, Intel Xeon)."]}